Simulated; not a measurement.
{"formula": "Tl3U2NpTe6", "space_group": "C2/m", "property": "refractive index and optical absorption", "method": {"name": "r²SCAN+rVV10 by independent particles, moved to HSE06's gap, without excitons, local fields, phonons or spin–orbit coupling", "program": "dft", "known_error": "In our test on PbTe, whose gap spin–orbit coupling nearly closes, this method falsely made it a solar cell of 28% efficiency."}, "notes": ["Spin–orbit coupling, which is left out, splits a partly filled f shell, and may change the gap and this spectrum markedly.", "The onsets share the error of HSE06's gap. We have no test on such magnets, and in our tests on four magnetic dioxides of actinides HSE06 missed the measured gap by 0.3 eV on average.", "The remaining notes are on the crystal's structure and ground state.", "A partly filled 5f shell has several states in r²SCAN, and a calculation can end in one that is up to 0.1 eV per atom above the lowest, with another gap and another ranking of the magnetic orders.", "The ground state's moments on uranium and neptunium are the spins alone, without the orbital moments that spin–orbit coupling brings. The real moments on uranium and neptunium, and their order, may be quite different, or they may vanish.", "The ground state's band edges weren't searched for again with spin–orbit coupling, so its gap with that may be too wide. The ground state's two gaps alone don't show whether spin–orbit coupling has inverted the bands.", "With spin–orbit coupling a gap in r²SCAN+rVV10 is usually too narrow, unless the bands are inverted, so it needn't be nearer the real one than the gap without.", "r²SCAN+rVV10 can choose the wrong magnetic order, or give one to a crystal that really has none."], "caution": "Some of these results are doubtful; see the notes after them.", "values": {"refractive_index_at_long_wavelengths": 3.34, "electronic_permittivity": 11.2, "refractive_index_at_589_nm": 2.96, "refractive_index_at_589_nm_by_polarisation": {"at 3° from a": 2.67, "along b": 2.93, "nearly perpendicular to the ab plane": 3.3}, "birefringence_at_long_wavelengths": 0.694, "birefringence_at_589_nm": 0.625, "abbe_number": null, "onset_of_direct_absorption_at_1_per_μm_eV": 1.12, "onset_above_band_gap_eV": 0.12, "onset_of_direct_absorption_at_10_per_μm_eV": 1.14, "direct_absorption_at_589_nm_per_μm": 10, "efficiency_of_an_ideal_solar_cell_0.5_μm_thick_by_direct_absorption_percent": 28.5}, "structure": {"cell": {"a": 7.787, "b": 13.475, "c": 8.545, "beta": 107.61}, "sites": [["Tl", "2a", 0, 0, 0], ["Tl", "4g", 0, 0.3328, 0], ["U", "4h", 0, 0.1663, 0.5], ["Np", "2d", 0, 0.5, 0.5], ["Te", "4i", 0.2406, 0, 0.7224], ["Te", "8j", 0.2407, 0.3334, 0.7218]], "relaxed_in": "r²SCAN+rVV10", "starting_structure": "a calculated one from the Alexandria database"}, "ground_state": {"method": "r²SCAN+rVV10", "program": "dft", "energy_above_hull_meV_per_atom": 0, "magnetic_order": "antiferromagnetic"}, "notes_on_the_results": {"notes": ["Spin–orbit coupling takes much of r²SCAN+rVV10's gap, so this spectrum, which lacks it, may be far from the real one.", "Every transition is moved up by 0.72 eV, which makes the least direct gap 1.12 eV, as in HSE06. The band gap in HSE06 is 1.00 eV, and without phonons nothing is absorbed between the two.", "The transition across r²SCAN+rVV10's least direct gap is weak: its Kane energy 2|p|²/m is 0.81 eV, as a mean over polarisations. The first transition at that point whose mean Kane energy is 1 eV or more lies 2.21 eV higher. But absorption is strong just above that gap, so the transition across the least direct gap doesn't describe the edge.", "Some polarisation reaches 1 per μm at 1.12 eV, and at 1.84 eV all of them do, a spread of 0.72 eV. The first polarisation lies along a and the last nearly perpendicular to the ab plane, 87° apart.", "Up to 8 eV, the mean ε₂, smoothed by 0.1 eV, has peaks of 11 at 1.3 eV and 17 at 5.3 eV.", "Light of 589 nm lies above the direct gap, so the index there is the real part of a complex one, which we haven't tested and which can change fast with the wavelength. The mean index rises by 0.1584 from 656 to 486 nm, for an Abbe number of 12.4, which doesn't count, since the crystal absorbs at or near those wavelengths.", "Sunlight (AM1.5G) offers 48.4 mA/cm² above the band gap of 1.00 eV, of which a film 500 nm thick on a mirror, with no reflection at its front, absorbs 43.9 by direct transitions. With only the radiative loss of a perfect absorber with that gap, a film's efficiency would be 28.5%. That is as uncertain as the absorption near the edge.", "The shift exceeds the gap that it corrects, so the strength of the absorption near the edge is uncertain. Where that absorption is strong, the index is uncertain too, even at long wavelengths. In a magnet one shift for all transitions is crude, and those within an ion's own shell, which colour many such crystals, are missing. With Tl, uranium and Np, spin–orbit coupling could lower the edge by anything from almost nothing to about 1.2 eV, and no value from this spectrum is corrected for that. If p, d or f levels of Tl, uranium, Np and Te form a band edge, spin–orbit coupling mixes them, which can brighten a weak or forbidden transition, though not one that parity forbids, and can shrink the spread between polarisations. r²SCAN+rVV10 misplaces the f levels of uranium and Np, so the transitions from or to them are unreliable.", "The remaining notes are on the crystal's structure and ground state.", "In r²SCAN+rVV10, a gap as narrow as this crystal's is often half the real one, or less."]}, "run_times": {"this_property": ["HSE06 single point with band energies, with its SCF unconverged, 2 runs (24 atoms, 12 k-points, bands at 6 k-points, spin-polarised): 3.9 to 7.2 min each on 32 vCPUs (Intel Xeon).", "PBEsol+U single point (24 atoms, 4 k-points, spin-polarised): 7.3 min on 16 vCPUs (Intel Xeon).", "PBEsol+U single point (24 atoms, 4 k-points, spin-polarised): 37 s on 4 vCPUs (Intel Xeon).", "PBEsol+U search for the lowest filling of the orbitals (24 atoms, 4 k-points, spin-polarised, light settings): 5.4 min on 4 vCPUs (Intel Xeon).", "HSE06 single point with band energies (24 atoms, 12 k-points, bands at 6 k-points, spin-polarised): 33 min on 32 vCPUs (Intel Xeon).", "r²SCAN+rVV10 single point with independent-particle optics, with its SCF unconverged (24 atoms, 50 k-points, 217 empty bands, spin-polarised): 7.7 min on 16 vCPUs (AMD EPYC).", "r²SCAN+rVV10 single point with independent-particle optics, 2 runs (24 atoms, 50 k-points, spin-polarised): 13 min (1 k-point for the optics, 105 empty bands) and 60 min (217 empty bands, k·p interpolation between the k-points) on 32 vCPUs (Intel Xeon).", "Together these used 66 vCPU-hours."]}}